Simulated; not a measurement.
{"formula": "Ba2InAlSe5", "space_group": "Cmc2_1", "property": "refractive index and optical absorption", "method": {"name": "r²SCAN+rVV10 by independent particles, moved to HSE06's gap, without excitons, local fields, phonons or spin–orbit coupling", "program": "dft", "known_error": "In our tests on 54 crystals with direct gaps over 1.2 eV, it missed the refractive index measured below the gap by 3% on average, while Abbe numbers were about a quarter too high, and absorption near the edge was often only half the measured."}, "notes": ["The onsets share the error of HSE06's gap. In our tests on 150 semiconductors to which it gave 1 to 4 eV, HSE06 missed the measured gap by 0.3 eV on average, and was up to about 1 eV too narrow in ionic ones.", "The remaining notes are on the crystal's structure and ground state.", "The gap in r²SCAN+rVV10 is typically 20 to 30% too narrow, by our tests."], "caution": "Some of these results are doubtful; see the notes after them.", "structure": {"cell": {"a": 4.104, "b": 19.364, "c": 12.904}, "sites": [["Ba", "4a", 0, 0.1153, 0], ["Ba", "4a", 0, 0.1228, 0.3786], ["In", "4a", 0, 0.2214, 0.659], ["Al", "4a", 0, 0.436, 0.2401], ["Se", "4a", 0, 0.0472, 0.638], ["Se", "4a", 0, 0.2855, 0.0193], ["Se", "4a", 0, 0.3163, 0.2999], ["Se", "4a", 0, 0.3543, 0.6879], ["Se", "4a", 0, 0.4957, 0.3986]], "relaxed_in": "r²SCAN+rVV10", "starting_structure": "a calculated one from the Alexandria database"}, "values": {"refractive_index_at_long_wavelengths": 2.47, "electronic_permittivity": 6.08, "refractive_index_at_589_nm": 2.7, "refractive_index_at_589_nm_by_polarisation": {"along a": 2.74, "along b": 2.66, "along c": 2.71}, "birefringence_at_long_wavelengths": 0.072, "birefringence_at_589_nm": 0.073, "abbe_number": null, "onset_of_direct_absorption_at_1_per_μm_eV": 2.21, "onset_above_band_gap_eV": 0.16, "onset_of_direct_absorption_at_10_per_μm_eV": 3.06, "direct_absorption_at_589_nm_per_μm": 0.23, "efficiency_of_an_ideal_solar_cell_0.5_μm_thick_by_direct_absorption_percent": 17.0}, "ground_state": {"method": "r²SCAN+rVV10", "program": "dft", "energy_above_hull_meV_per_atom": 35, "magnetic_order": "none"}, "notes_on_the_results": {"notes": ["Every transition is moved up by 0.46 eV, which makes the least direct gap 2.05 eV, as in HSE06. That is also its band gap.", "The transition across r²SCAN+rVV10's least direct gap, at Γ, is weak: its Kane energy 2|p|²/m is 0.36 eV, as a mean over polarisations (1.1 along a, 0.00 along b and 0.00 along c). The first transition at that point whose mean Kane energy is 1 eV or more lies 0.12 eV higher.", "The polarisations' onsets lie close together: their spread, from where one reaches 1 per μm to where all do, is 0.02 eV.", "Up to 9 eV, the mean ε₂, smoothed by 0.1 eV, has a peak of 12 at 6.0 eV.", "Light of 589 nm lies above the direct gap, so the index there is the real part of a complex one, which we haven't tested and which can change fast with the wavelength. The mean index rises by 0.1839 from 656 to 486 nm, for an Abbe number of 9.3, which doesn't count, since the crystal absorbs at or near those wavelengths.", "Sunlight (AM1.5G) offers 13.5 mA/cm² above the band gap of 2.05 eV, of which a film 500 nm thick on a mirror, with no reflection at its front, absorbs 10.6. With only the radiative loss of a perfect absorber with that gap, a film's efficiency would be 17.0%.", "Spin–orbit coupling, which is left out, narrows the band gap by 0.09 eV, and may move the onsets by as much."]}, "run_times": {"this_property": ["HSE06 single point with band energies (18 atoms, 20 k-points, bands at 4 k-points): 38 s on 16 vCPUs (AMD EPYC).", "r²SCAN+rVV10 single point with independent-particle optics (18 atoms, 40 k-points, 20-point k-mesh for the optics, 227 bands, k·p interpolation between the k-points): 2.4 min on 4 vCPUs (AMD EPYC).", "r²SCAN+rVV10 single point with independent-particle optics (18 atoms, 40 k-points, 1 k-point for the optics, 54 empty bands): 81 s on 4 vCPUs (AMD EPYC).", "Together these used 25 vCPU-minutes."]}}